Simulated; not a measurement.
{"formula": "HgPuI2", "space_group": "R3m", "property": "relaxed structure and formation energy", "method": {"name": "r²SCAN+rVV10", "program": "dft", "known_error": "On compounds of Pa to Cm in our tests, with or without rVV10, it missed over 50 measured formation enthalpies by 0.07 to 0.08 eV per atom and 147 volumes by 2.2% on average."}, "notes": ["The hull is built from a list of measured and predicted phases of these elements, in the same method. Most of those were relaxed by a learned potential and then loosely by DFT, which in a few left the potential's cell as it was.", "In our tests the cohesive energies of Th to Cm missed by up to 1 eV per atom.", "The density takes Pu's mass number as 244.", "A label such as I1 counts that element's sites, in the structure's order.", "Our list of phases has no other structure of this formula, so none was compared.", "A partly filled 5f shell has several states in r²SCAN, and a calculation can end in one that is up to 0.1 eV per atom above the lowest, with another gap and another ranking of the magnetic orders. In our tests, r²SCAN's volumes for metals with moments on plutonium ran from 6% too small to 10% too large.", "The moments on plutonium are the spins alone, without the orbital moment, which opposes the spin and is usually as large or larger. The real moments on plutonium, and their order, may be quite different, and in many such metals they vanish. With five 5f electrons plutonium's real moment is about 1 μB at most, and with six it is zero, so a larger spin here doesn't mean a larger real moment.", "Plutonium has no stable isotope, so this crystal is radioactive.", "DFT can miss strong correlation in the 5f bands of plutonium, so the real states at the Fermi level may be quite different.", "Without a U, r²SCAN+rVV10 can turn an insulating oxide or halide with moments into a metal.", "r²SCAN+rVV10 can give a metal moments that are too large, or that the real one lacks, and can choose the wrong order."], "caution": "Some of these results are doubtful; see the notes after them.", "values": {"formation_energy_eV_per_atom": -0.946, "energy_above_hull_meV_per_atom": 136, "cohesive_energy_eV_per_atom": 2.78, "band_gap_eV": 0.0, "states_at_fermi_level_per_eV_per_atom": null, "unenhanced_sommerfeld_coefficient_mJ_per_K2_per_mol_of_atoms": null, "density_g_per_cm3": 7.73, "volume_Å3_per_atom": 37.52, "magnetic_order": "ferromagnetic", "kind_of_order_is_decided_in_this_method": false, "net_moment_μB_per_formula_unit": 6.0, "formation_energy_with_spin_orbit_eV_per_atom": -0.874, "band_gap_with_spin_orbit_eV": 0.0, "states_at_fermi_level_with_spin_orbit_per_eV_per_atom": null, "dimensions_of_bonding": 3, "is_polar": true, "nearest_neighbours_Å": {"Pu–I": 3.15, "Hg–I": 3.84}, "neighbours": {"Hg": "6 I (3 at 3.84 and 3 at 3.87 Å)", "Pu": "6 I at 3.15 Å [PuI₆ octahedron, angles 82 to 98°]", "I1": "3 Pu at 3.15 Å and 3 Hg at 3.84 Å", "I2": "3 Pu at 3.15 Å and 3 Hg at 3.87 Å"}, "lowest_mixture_of_other_formulas": [{"formula": "Pu2I5", "space_group": "P2_1/m", "share_of_atoms": 0.7, "formation_energy_eV_per_atom": -1.451, "structure_is_by_analogy": true}, {"formula": "PuHg8", "space_group": "I4/mmm", "share_of_atoms": 0.225, "formation_energy_eV_per_atom": -0.161, "structure_is_from": "Alexandria"}, {"formula": "PuHg2", "space_group": "P6/mmm", "share_of_atoms": 0.075, "formation_energy_eV_per_atom": -0.405, "structure_is_by_analogy": true}], "energy_above_that_mixture_meV_per_atom": 136}, "structure": {"cell": {"a": 4.124, "c": 30.572}, "sites": [["Hg", "3a", 0, 0, 0], ["Pu", "3a", 0, 0, 0.1673], ["I", "3a", 0, 0, 0.568], ["I", "3a", 0, 0, 0.7666]], "relaxed_in": "r²SCAN+rVV10", "before_relaxation": {"source": "a calculated one from the Alexandria database", "space_group": "R3m", "cell": {"a": 4.285, "c": 32.306}, "sites": [["Hg", "3a", 0, 0, 0], ["Pu", "3a", 0, 0, 0.167], ["I", "3a", 0, 0, 0.5611], ["I", "3a", 0, 0, 0.7729]]}}, "notes_on_the_results": {"notes": ["DFT reaches this structure both by itself and after a learned potential has taken the relaxation's first steps. No distortion of lower symmetry was looked for, except any that an order of spins or orbitals brings, so the crystal may be unstable against one.", "The values with spin–orbit coupling rest on a further run, with no atom moved and the spins started along c. All the others leave it out. With Pa to Cm we haven't tested the coupling's effect on the formation energy against measurement, and it can differ much between functionals and between programs. The states vary steeply with energy near the Fermi level, so their average can be far from the density at that level itself.", "Through its 6 I, Hg shares a face with 1 Pu, edges with 6 Hg and 3 Pu, and corners with 9 Pu. Through its 6 I, Pu shares a face with 1 Hg, edges with 3 Hg and 6 Pu, and corners with 9 Hg.", "The crystal's strongest bonds, judged by their lengths, formed layers before its relaxation, and now form a three-dimensional network. A bond that joins them, Hg–I, has shortened from 4.21 to 3.84 Å.", "The formation energy is relative to solid Hg, distorted δ-Pu (not its usual form, antiferromagnetic in r²SCAN+rVV10, unlike the real metal) and solid I₂.", "The magnetic order is undecided, since the lowest states are too close to rank with confidence.", "No value is given for the states at the Fermi level or the Sommerfeld coefficient, since the states vary too steeply with energy there for an average to describe them."]}, "run_times": {"relaxation_and_ground_state": ["The learned potential PET-OMat, first guess at the structure, which DFT may not use (4 atoms): 6 s on 4 vCPUs (AMD EPYC).", "r²SCAN+rVV10 single point, 11 runs (spin-polarised): from 32 s (4 atoms, 121 k-points, light settings) to 5.6 min (8 atoms, 72 k-points, light settings) on 4 vCPUs (Intel Xeon), summing to 18 min.", "r²SCAN+rVV10 single point, 4 runs (spin-polarised, light settings): from 38 s (8 atoms, 128 k-points) to 3.4 min (16 atoms, 64 k-points) on 16 vCPUs, summing to 9.1 min.", "r²SCAN+rVV10 relaxation, 5 runs (spin-polarised): from 41 s (4 atoms, 338 k-points, 2 steps) to 3.0 min (4 atoms, 338 k-points, 11 steps) on 16 vCPUs, summing to 10 min.", "r²SCAN+rVV10 relaxation (4 atoms, 100 k-points, spin-polarised, 6 steps): 3.0 min on 4 vCPUs (Intel Xeon).", "r²SCAN+rVV10 single point with band energies, 3 runs (4 atoms, 1,936 k-points, spin-polarised): from 41 s (bands at 180 k-points) to 93 s (bands at 25 k-points) on 16 vCPUs, summing to 3.4 min.", "r²SCAN+rVV10 single point with density of states (4 atoms, 968 k-points, spin-polarised): 49 s on 16 vCPUs (Intel Xeon).", "r²SCAN+rVV10+SOC single point with density of states (4 atoms, 968 k-points): 4.2 min on 16 vCPUs (Intel Xeon).", "Together these used 8.8 vCPU-hours."]}}